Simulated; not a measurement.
{"material": "amorphous SiO₂/largely crystalline HfO₂ with an oxide layer of 75% Mo and 25% La", "family": "dipole layers between amorphous silica and largely crystalline hafnia", "design": {"dopant": "Mo", "codopant": "La", "share": 25}, "added_cations_1e14_per_cm2": {"La": 1.81, "Mo": 5.44}, "method": "Learned potentials made this structure. NEP89 quenched the two films, and PET-MAD relaxed them, and then, with every mass set to 25 u, melted the middle of the stack at 5000 K, held it at 3200 K for 4.5 ps, cooled it to 1400 K in 9 ps and then to 100 K, and relaxed it. r²SCAN at 500 eV (PAW, Γ point, dipole correction) then relaxed it for up to 12 steps, towards 0.12 eV/Å. Atoms tagged 0 stayed where the potentials put them, and those tagged 2 moved as one body. The undoped stacks' and crystalline oxides' values were calculated beforehand in the DFT code, with the same PAW files. A threshold shift is the vacuum step of a blank, which is the same stack with a layer of HfO₂, less this stack's.", "check_against_measurements": "This method missed its check: for six elements, differences between mean shifts were 0.32 V off, where 0.25 was allowed and predicting no change gives 0.44. That supports a large change's direction, and not its size. The other quantities are unchecked. No measured shift was compared for Mo.", "limits": "There is no silicon channel, gate metal or fixed charge, and the layer was put at the interface by hand. The potentials have no explicit long-range electrostatics. PET-MAD's energies favour large dipoles more than r²SCAN's do, so it probably exaggerates differences between layers. The slab's free faces can set its gap. The melt's height is fixed by an assumed volume for each oxide, which the added thickness mostly repeats.", "note": "This is one small glass. Its step scatters from glass to glass by 0.6 to 1.2 V, depending on the layer, so only the mean of many is a prediction. A state's shares are as the DFT code divides it among the atoms, and another division would give other shares.", "zero_of_the_shifts": "The blank only adds HfO₂ to HfO₂, which should shift nothing, yet its vacuum step lies 0.26 ± 0.05 V from that of the stack with no layer, for an unknown cause. So the zero of these shifts is unsure by about that much, and those from the blank were mostly more negative than the measured ones.", "threshold_shift_of_all_cells_V": {"mean": -0.326, "standard_error": 0.084, "cells": 125, "mean_from_the_stack_with_no_layer": -0.053}, "r2SCAN": {"vacuum_step_hafnia_less_silica_eV": -0.233, "slab_gap_eV": 2.042, "highest_filled_state_shares": {"Si": 0.0, "O": 0.95, "Hf": 0.05, "La": 0.0, "Mo": 0.0}, "lowest_empty_state_shares": {"Si": 0.01, "O": 0.34, "Hf": 0.02, "La": 0.01, "Mo": 0.61}, "threshold_shift_V": -1.015, "largest_force_left_eV_per_angstrom": 0.086, "dopants": {"La": {"effective_coordination_number": 5.45, "oxygen_bond_angstrom": 2.452, "share_of_its_oxygens_on_Si": 0.29, "share_of_its_oxygens_on_Hf": 0.36}, "Mo": {"effective_coordination_number": 4.0, "oxygen_bond_angstrom": 1.775, "share_of_its_oxygens_on_Si": 0.2, "share_of_its_oxygens_on_Hf": 0.52}}, "Si_O_Si_bridges": 44, "oxygens_on_one_Si": 8, "O_O_bonds": 0}, "structure_from_the_learned_potentials": {"cell_angstrom": [10.5, 10.5, 31.0], "elements": "Si O O O O O O Si O Si O O Si O Si Si O O O O O O O Si O Si Si Si O Si O O Si O Si O O O Si Si O O O O O O Si Si O O O O O O Si Si O O O O O Si Si O O O O Si O Si O Si Hf O O Hf O O Hf Hf Hf O O Hf O O Hf O O O O O O Hf Hf O O Hf O O O O O O O O Hf O O Hf O O Hf Hf O O Hf O O O O O O Hf O Hf O O O Hf O O O Hf Hf Hf Hf O O O O O Hf Hf O O La O O O La Mo O Mo O O O O Mo O Mo O Mo O O O O O Mo O O O O", "tags": "11101010101011101001100101010110001111101001011000011100110100110100000121111222111222112121221211121112111222122122121122212111121221212121222211111111111111111111111111111", "positions_angstrom": [[8.188, 3.259, 11.869], [4.363, 1.414, 12.158], [0.257, 5.364, 13.727], [4.388, 4.452, 6.377], [0.37, 8.925, 11.808], [7.135, 4.186, 6.31], [1.59, 1.957, 11.942], [8.097, 5.47, 6.685], [6.822, 2.482, 12.292], [2.338, 1.19, 6.121], [6.248, 1.232, 10.127], [5.652, 2.505, 7.754], [5.48, 7.427, 9.938], [6.784, 6.48, 10.272], [9.754, 4.207, 14.372], [0.326, 8.301, 8.746], [5.874, 8.802, 10.717], [5.387, 7.601, 8.355], [7.51, 8.94, 7.288], [6.302, 10.477, 12.596], [4.74, 2.982, 14.498], [2.685, 3.723, 8.089], [7.8, 0.941, 7.879], [0.391, 2.718, 11.081], [9.202, 10.196, 5.733], [5.937, 1.294, 11.696], [0.176, 9.542, 6.064], [0.427, 5.7, 12.152], [9.549, 5.746, 5.984], [3.138, 2.378, 11.645], [9.642, 6.606, 11.694], [5.148, 8.707, 6.093], [6.307, 1.23, 8.526], [0.181, 9.492, 7.678], [2.559, 7.682, 10.904], [6.831, 9.681, 15.388], [9.521, 8.297, 9.676], [1.771, 6.485, 11.691], [7.331, 5.182, 9.437], [5.132, 10.328, 6.349], [8.62, 4.069, 13.173], [1.743, 5.409, 6.149], [5.978, 4.854, 8.591], [0.434, 4.309, 11.324], [0.517, 6.892, 7.956], [3.358, 2.242, 10.037], [3.958, 4.208, 13.865], [0.481, 6.482, 6.382], [0.49, 7.967, 5.596], [2.345, 2.781, 5.664], [3.814, 0.568, 5.804], [3.994, 7.035, 10.449], [1.72, 8.295, 9.639], [9.394, 2.22, 11.454], [2.765, 4.144, 6.519], [6.256, 7.944, 7.024], [7.827, 4.119, 10.54], [6.445, 7.864, 13.178], [8.501, 5.274, 8.261], [3.363, 3.802, 12.39], [6.557, 0.323, 5.686], [7.849, 10.387, 6.617], [6.736, 9.0, 12.056], [2.872, 8.856, 12.012], [1.267, 0.123, 5.492], [0.804, 2.442, 9.549], [5.297, 0.058, 7.975], [2.272, 2.344, 8.834], [1.971, 1.234, 7.705], [5.749, 4.013, 7.2], [7.004, 6.656, 6.405], [9.561, 8.168, 11.287], [9.98, 2.283, 25.073], [4.178, 8.501, 14.78], [7.29, 3.971, 21.906], [0.825, 5.972, 21.172], [1.068, 0.145, 16.874], [3.582, 4.032, 25.5], [2.14, 7.53, 23.978], [4.73, 5.78, 25.066], [9.316, 7.735, 19.068], [9.806, 0.805, 21.373], [1.857, 7.686, 21.745], [9.978, 5.782, 25.082], [5.98, 5.781, 23.481], [6.022, 0.53, 25.447], [6.275, 2.356, 21.304], [1.885, 3.972, 21.814], [8.83, 7.533, 25.508], [7.095, 7.486, 18.15], [8.834, 0.539, 25.508], [2.638, 5.663, 20.105], [8.831, 4.031, 25.503], [4.729, 9.277, 25.072], [6.22, 9.059, 21.308], [0.73, 9.275, 23.496], [9.63, 7.152, 21.185], [0.27, 2.574, 21.519], [4.579, 8.207, 20.658], [0.773, 4.034, 25.446], [6.503, 4.658, 17.554], [0.757, 7.084, 19.269], [9.868, 4.388, 21.249], [3.258, 9.279, 23.684], [7.507, 2.332, 19.758], [2.484, 2.081, 15.95], [2.93, 3.68, 19.992], [8.509, 2.283, 23.684], [0.774, 0.532, 25.446], [7.395, 7.532, 23.974], [5.994, 6.733, 15.872], [3.582, 7.53, 25.499], [9.981, 9.281, 25.083], [8.051, 5.704, 21.158], [8.508, 9.284, 23.697], [3.254, 5.78, 23.683], [1.021, 0.587, 18.717], [0.736, 2.281, 23.491], [6.206, 5.676, 20.105], [4.539, 2.977, 20.722], [0.728, 5.785, 23.494], [3.26, 2.279, 23.69], [6.023, 4.037, 25.446], [8.446, 0.505, 19.861], [3.582, 0.528, 25.502], [3.024, 7.686, 19.591], [1.274, 2.51, 19.782], [10.465, 10.152, 13.905], [7.11, 0.502, 21.81], [7.396, 0.533, 23.98], [7.164, 7.412, 21.92], [8.507, 5.783, 23.693], [6.022, 7.527, 25.442], [0.638, 1.039, 15.149], [7.393, 4.033, 23.974], [0.792, 9.52, 21.384], [4.729, 2.28, 25.079], [4.278, 6.628, 18.233], [5.983, 2.287, 23.496], [1.813, 0.594, 21.904], [0.772, 7.532, 25.456], [5.983, 9.276, 23.489], [2.144, 4.03, 23.974], [2.145, 0.529, 23.975], [8.694, 5.741, 19.205], [9.724, 1.533, 18.586], [8.73, 3.702, 17.85], [0.171, 2.856, 14.5], [2.816, 4.713, 14.996], [3.46, 3.928, 17.913], [4.664, 0.689, 14.773], [5.272, 7.22, 14.434], [2.398, 0.176, 14.156], [6.012, 6.136, 18.391], [1.471, 7.907, 14.321], [5.478, 0.296, 19.948], [0.844, 4.03, 17.17], [3.075, 1.327, 18.707], [1.478, 9.246, 13.327], [8.301, 8.97, 11.848], [4.493, 0.3, 18.444], [10.172, 9.648, 19.537], [2.402, 3.742, 16.512], [5.197, 1.056, 17.013], [7.458, 0.125, 17.942], [4.649, 5.681, 13.616], [2.091, 9.527, 19.777], [9.186, 8.62, 17.069], [8.176, 9.99, 16.484], [7.81, 9.046, 20.044], [9.043, 4.499, 15.764], [9.117, 0.858, 15.817], [3.976, 9.198, 18.017]]}, "structure_after_r2SCAN": {"cell_angstrom": [10.5, 10.5, 31.0], "elements": "Si O O O O O O Si O Si O O Si O Si Si O O O O O O O Si O Si Si Si O Si O O Si O Si O O O Si Si O O O O O O Si Si O O O O O O Si Si O O O O O Si Si O O O O Si O Si O Si Hf O O Hf O O Hf Hf Hf O O Hf O O Hf O O O O O O Hf Hf O O Hf O O O O O O O O Hf O O Hf O O Hf Hf O O Hf O O O O O O Hf O Hf O O O Hf O O O Hf Hf Hf Hf O O O O O Hf Hf O O La O O O La Mo O Mo O O O O Mo O Mo O Mo O O O O O Mo O O O O", "tags": "11101010101011101001100101010110001111101001011000011100110100110100000121111222111222112121221211121112111222122122121122212111121221212121222211111111111111111111111111111", "positions_angstrom": [[8.207, 3.298, 11.867], [4.38, 1.484, 12.164], [0.246, 5.455, 13.733], [4.388, 4.452, 6.377], [0.403, 9.028, 11.846], [7.135, 4.186, 6.31], [1.625, 2.068, 11.967], [8.097, 5.47, 6.685], [6.852, 2.508, 12.282], [2.338, 1.19, 6.121], [6.25, 1.247, 10.125], [5.652, 2.505, 7.754], [5.485, 7.453, 9.946], [6.773, 6.483, 10.267], [9.718, 4.314, 14.363], [0.326, 8.301, 8.746], [5.918, 8.819, 10.715], [5.387, 7.601, 8.355], [7.51, 8.94, 7.288], [6.297, 10.516, 12.587], [4.793, 3.102, 14.464], [2.685, 3.723, 8.089], [7.8, 0.941, 7.879], [0.416, 2.8, 11.097], [9.202, 10.196, 5.733], [5.944, 1.335, 11.7], [0.176, 9.542, 6.064], [0.424, 5.784, 12.162], [9.549, 5.746, 5.984], [3.175, 2.459, 11.64], [9.648, 6.713, 11.727], [5.148, 8.707, 6.093], [6.307, 1.23, 8.526], [0.181, 9.492, 7.678], [2.562, 7.754, 10.924], [6.755, 9.985, 15.486], [9.542, 8.331, 9.69], [1.777, 6.554, 11.706], [7.33, 5.191, 9.437], [5.132, 10.328, 6.349], [8.611, 4.163, 13.139], [1.743, 5.409, 6.149], [5.978, 4.854, 8.591], [0.428, 4.397, 11.312], [0.517, 6.892, 7.956], [3.366, 2.258, 10.031], [4.023, 4.331, 13.826], [0.481, 6.482, 6.382], [0.49, 7.967, 5.596], [2.345, 2.781, 5.664], [3.814, 0.568, 5.804], [3.996, 7.098, 10.465], [1.719, 8.328, 9.638], [9.43, 2.276, 11.47], [2.765, 4.144, 6.519], [6.256, 7.944, 7.024], [7.836, 4.126, 10.522], [6.595, 7.936, 13.182], [8.501, 5.274, 8.261], [3.427, 3.899, 12.35], [6.557, 0.323, 5.686], [7.849, 10.387, 6.617], [6.789, 9.069, 12.042], [2.881, 8.939, 12.01], [1.267, 0.123, 5.492], [0.817, 2.482, 9.564], [5.297, 0.058, 7.975], [2.272, 2.344, 8.834], [1.971, 1.234, 7.705], [5.749, 4.013, 7.2], [7.004, 6.656, 6.405], [9.606, 8.275, 11.309], [9.891, 2.874, 25.177], [4.252, 8.607, 14.656], [7.213, 4.545, 22.002], [0.779, 6.536, 21.288], [1.0, 0.548, 17.005], [3.493, 4.623, 25.604], [2.051, 8.121, 24.082], [4.642, 6.371, 25.17], [9.275, 8.273, 19.19], [9.737, 1.398, 21.419], [1.776, 8.255, 21.859], [9.89, 6.373, 25.185], [5.891, 6.372, 23.585], [5.933, 1.121, 25.551], [6.208, 2.944, 21.395], [1.833, 4.532, 21.896], [8.742, 8.124, 25.612], [6.991, 8.046, 18.174], [8.745, 1.13, 25.612], [2.58, 6.216, 20.191], [8.743, 4.622, 25.607], [4.64, 9.868, 25.175], [6.139, 9.625, 21.414], [0.641, 9.866, 23.6], [9.57, 7.713, 21.286], [0.218, 3.149, 21.616], [4.496, 8.769, 20.749], [0.684, 4.625, 25.55], [6.457, 5.135, 17.736], [0.704, 7.632, 19.381], [9.803, 4.959, 21.364], [3.169, 9.87, 23.788], [7.427, 2.874, 19.834], [2.492, 2.349, 15.966], [2.86, 4.242, 20.046], [8.42, 2.874, 23.788], [0.685, 1.123, 25.55], [7.306, 8.123, 24.078], [6.053, 6.941, 15.874], [3.493, 8.121, 25.602], [9.892, 9.872, 25.187], [7.982, 6.283, 21.284], [8.42, 9.875, 23.801], [3.165, 6.372, 23.786], [0.937, 1.13, 18.819], [0.648, 2.872, 23.594], [6.139, 6.289, 20.252], [4.472, 3.519, 20.753], [0.639, 6.376, 23.598], [3.172, 2.87, 23.793], [5.934, 4.628, 25.55], [8.361, 1.052, 19.931], [3.494, 1.119, 25.606], [2.964, 8.234, 19.67], [1.187, 3.099, 19.843], [10.527, 10.24, 13.985], [7.018, 1.081, 21.886], [7.308, 1.124, 24.084], [7.103, 8.006, 22.031], [8.418, 6.374, 23.797], [5.933, 8.118, 25.546], [0.676, 1.212, 15.184], [7.304, 4.624, 24.078], [0.726, 10.097, 21.49], [4.64, 2.871, 25.182], [4.249, 7.109, 18.329], [5.894, 2.878, 23.6], [1.727, 1.189, 21.997], [0.684, 8.124, 25.56], [5.894, 9.867, 23.593], [2.055, 4.621, 24.077], [2.057, 1.12, 24.079], [8.604, 6.302, 19.311], [9.647, 2.07, 18.626], [8.671, 4.206, 17.937], [0.145, 2.975, 14.473], [2.891, 4.892, 14.922], [3.366, 4.367, 17.927], [4.713, 0.84, 14.857], [5.359, 7.323, 14.395], [2.447, 0.297, 14.227], [5.98, 6.657, 18.517], [1.541, 8.008, 14.331], [5.405, 0.788, 19.987], [0.801, 4.352, 17.026], [2.984, 1.83, 18.764], [1.532, 9.372, 13.37], [8.346, 9.124, 11.798], [4.371, 0.75, 18.529], [10.095, 10.201, 19.634], [2.392, 4.029, 16.489], [5.125, 1.414, 17.086], [7.498, 0.61, 17.963], [4.797, 5.758, 13.571], [2.019, 10.082, 19.896], [9.195, 8.989, 17.154], [8.136, 10.308, 16.554], [7.719, 9.604, 20.13], [8.96, 4.638, 15.72], [9.126, 1.047, 15.76], [3.819, 9.65, 18.09]]}, "run_times": ["melt and quench of 2 cells with the learned potential PET-MAD, 64 runs (173 atoms): 2,351 to 5,609 s each on 4 vCPUs (AMD EPYC, Intel Xeon).", "r²SCAN relaxation, 127 runs (173 atoms): 161 to 933 s each on 16 vCPUs (AMD EPYC, Intel Xeon).", "HSE06 single point, 4 runs (173 atoms): 524 to 1,061 s each on 16 vCPUs (AMD EPYC, Intel Xeon)."]}